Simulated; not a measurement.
{"formula": "Cu2ZnSiSe2S2", "space_group": "Fmm2", "property": "phonon spectrum", "method": {"name": "harmonic phonons by finite displacements in r²SCAN", "program": "The DFT code for the forces and phonopy 4.13 for the dynamical matrices, with our own scripts for the force constants, their interpolation and the sums", "known_error": "In our tests of r²SCAN on insulators without moments, the highest optical frequency at Γ, without any longitudinal shift, was typically 1.3% from the measured one (91 crystals) and the entropy at 298 K 1.2% (62), with nine in ten within about 6 and 4%, but one soft polar mode was 30% too low. Those tests had phonopy's usual interpolation, and not this one, which hasn't been tested against measurement. It's least sure for the softest sound waves, which it can make too stiff or too soft, and so for the displacements, above all in layers, chains or molecules."}, "notes": ["The force constants are from frozen waves at 5 distinct wavevectors, on a superlattice that is at least 10 Å across.", "The LO–TO splitting is from Born charges and ε∞ found by perturbation theory with r²SCAN.", "The optical frequencies at Γ are without the shift of the longitudinal modes.", "The sums over the modes are given whether or not the crystal survives to each temperature, and leave out anharmonicity and thermal expansion.", "An instability between the calculated wavevectors could be missed, as could a weak one to a uniform strain.", "The Debye temperature is that of a Debye spectrum with the same mean frequency, and can lie far from the usual one, which rests on the sound waves.", "Wavevectors q are in the reciprocal axes of the conventional cell.", "The remaining notes are on the crystal's structure and ground state.", "r²SCAN puts Cu's and Ag's filled d levels too high, so such a compound's gap is typically 0.6 to 1.1 eV too narrow, and can close."], "structure": {"cell": {"a": 7.535, "b": 7.652, "c": 10.792}, "sites": [["Cu", "8b", 0.25, 0.25, 0], ["Zn", "4a", 0, 0, 0.2303], ["Si", "4a", 0, 0, 0.7315], ["Se", "8c", 0, 0.2376, 0.8604], ["S", "8d", 0.232, 0, 0.6124]], "relaxed_in": "r²SCAN", "starting_structure": "a calculated one from the Open Quantum Materials Database"}, "values": {"has_imaginary_modes": false, "highest_frequency_cm-1": 483, "optical_frequencies_at_gamma_cm-1": [72, 74, 82, 105, 110, 118, 166, 169, 174, 197, 208, 213, 214, 278, 281, 281, 313, 316, 395, 454, 458], "highest_longitudinal_frequency_at_gamma_cm-1": 483, "frequencies_at_zone_boundary_cm-1": {"q = (1, 0, 0)": [51, 65, 70, 71, 75, 78, 95, 96, 148, 166, 168, 180, 182, 206, 213, 213, 274, 282, 288, 310, 318, 418, 460, 471], "q = (0, 1, 0)": [52, 64, 64, 68, 69, 88, 100, 104, 145, 159, 167, 181, 194, 207, 217, 217, 269, 278, 281, 314, 314, 408, 467, 470], "q = (0, 0, 1)": [59, 59, 68, 74, 75, 92, 94, 111, 124, 148, 173, 175, 204, 207, 216, 219, 270, 270, 282, 315, 315, 405, 462, 479], "q = (1/2, 1/2, 1/2)": [64, 66, 71, 73, 90, 102, 107, 113, 138, 155, 163, 179, 193, 195, 209, 226, 267, 276, 299, 301, 315, 410, 448, 473]}, "dispersion_cm-1": {"(ζ, 0, 0)": {"ζ = 0": [0, 0, 0, 72, 75, 82, 105, 110, 119, 166, 169, 184, 197, 208, 213, 215, 281, 281, 288, 313, 316, 395, 458, 483], "ζ = 1/4*": [26, 35, 52, 71, 81, 84, 102, 107, 123, 165, 169, 184, 195, 204, 208, 220, 275, 282, 288, 316, 316, 398, 455, 482], "ζ = 1/2*": [46, 64, 69, 75, 78, 90, 94, 113, 131, 165, 169, 177, 188, 200, 208, 221, 270, 283, 287, 317, 317, 406, 452, 478], "ζ = 3/4*": [60, 62, 67, 74, 83, 85, 94, 99, 144, 165, 168, 177, 182, 205, 207, 219, 271, 283, 288, 312, 318, 414, 458, 472], "ζ = 1": [51, 65, 70, 71, 75, 78, 95, 96, 148, 166, 168, 180, 182, 206, 213, 213, 274, 282, 288, 310, 318, 418, 460, 471]}, "(0, ζ, 0)": {"ζ = 0": [0, 0, 0, 74, 74, 82, 105, 110, 118, 166, 173, 174, 197, 213, 213, 218, 278, 281, 284, 313, 316, 416, 454, 458], "ζ = 1/4*": [25, 34, 56, 74, 76, 82, 105, 112, 114, 167, 168, 175, 198, 203, 213, 227, 276, 279, 288, 310, 313, 416, 456, 457], "ζ = 1/2*": [43, 62, 73, 74, 83, 96, 100, 109, 116, 159, 169, 178, 197, 199, 215, 229, 272, 277, 297, 298, 314, 414, 457, 462], "ζ = 3/4*": [51, 67, 70, 75, 77, 88, 95, 106, 136, 157, 169, 180, 196, 201, 217, 224, 269, 279, 284, 307, 316, 410, 463, 468], "ζ = 1": [52, 64, 64, 68, 69, 88, 100, 104, 145, 159, 167, 181, 194, 207, 217, 217, 269, 278, 281, 314, 314, 408, 467, 470]}, "(0, 0, ζ)": {"ζ = 0": [0, 0, 0, 72, 74, 82, 105, 111, 118, 169, 169, 174, 197, 208, 213, 214, 278, 281, 281, 316, 316, 395, 454, 479], "ζ = 1/4*": [22, 22, 37, 72, 74, 80, 103, 110, 117, 168, 170, 175, 199, 208, 213, 215, 277, 280, 281, 316, 316, 397, 455, 479], "ζ = 1/2*": [41, 42, 70, 72, 75, 76, 100, 109, 114, 164, 171, 176, 201, 208, 215, 216, 274, 275, 282, 315, 316, 400, 458, 479], "ζ = 3/4*": [54, 55, 70, 72, 75, 90, 95, 112, 114, 155, 173, 176, 203, 207, 215, 218, 271, 271, 282, 315, 315, 404, 461, 479], "ζ = 1": [59, 59, 68, 74, 75, 92, 94, 111, 124, 148, 173, 175, 204, 207, 216, 219, 270, 270, 282, 315, 315, 405, 462, 479]}}, "density_of_states": {"bin_width_cm-1": 25, "percent_of_modes": [0, 1, 14, 11, 8, 3, 8, 10, 10, 1, 5, 8, 8, 0, 0, 0, 4, 0, 7, 1]}, "mean_frequency_cm-1": 204, "mean_frequency_by_element_cm-1": {"Cu": 122, "Zn": 138, "Si": 361, "Se": 168, "S": 279}, "debye_temperature_of_the_mean_frequency_K": 392, "widest_gap_cm-1": 77, "branch_groups": [{"branches": 16, "range_cm-1": [0, 229], "kinetic_energy_percent": {"Cu": 35, "Se": 34, "Zn": 18}}, {"branches": 5, "range_cm-1": [266, 318], "kinetic_energy_percent": {"S": 79}}, {"branches": 1, "range_cm-1": [395, 418], "kinetic_energy_percent": {"Si": 82, "Se": 14}}, {"branches": 2, "range_cm-1": [448, 483], "kinetic_energy_percent": {"Si": 63, "S": 35}}], "zero_point_energy_meV_per_atom": 38.0, "vibrational_free_energy_meV_per_atom": {"50 K": 37, "100 K": 34, "200 K": 16, "298 K": -12, "600 K": -138, "1000 K": -365}, "vibrational_entropy_J_per_K_mol_atoms": {"50 K": 3.7, "100 K": 10.8, "200 K": 22.8, "298 K": 31.4, "600 K": 47.9, "1000 K": 60.4}, "isochoric_heat_capacity_J_per_K_mol_atoms": {"50 K": 6.8, "100 K": 13.9, "200 K": 20.3, "298 K": 22.6, "600 K": 24.3, "1000 K": 24.7}, "isochoric_specific_heat_at_298_K_J_per_g_K": 0.408, "mean_on_site_force_constant_N_per_m": {"Cu": 69, "Zn": 92, "Si": 244, "Se": 159, "S": 165}, "rms_displacement_along_one_axis_at_298_K_Å": {"Cu": 0.121, "Zn": 0.109, "Si": 0.084, "Se": 0.091, "S": 0.09}, "rms_displacement_along_one_axis_at_0_K_Å": {"Cu": 0.052, "Zn": 0.049, "Si": 0.048, "Se": 0.041, "S": 0.049}, "rms_displacement_by_axis_at_298_K_Å": {"Cu": {"a": 0.128, "b": 0.116, "c": 0.12}, "Zn": {"a": 0.11, "b": 0.106, "c": 0.112}, "Si": {"a": 0.085, "b": 0.084, "c": 0.083}, "Se": {"a": 0.097, "b": 0.087, "c": 0.088}, "S": {"a": 0.087, "b": 0.094, "c": 0.09}}}, "ground_state": {"method": "r²SCAN", "program": "dft", "energy_above_hull_meV_per_atom": 14, "magnetic_order": "none"}, "notes_on_the_results": {"notes": ["For the interpolation, each force constant, apart from the dipoles' part, which is summed by Ewald's method, is shared among its pair's periodic images, with weights that fall as the seventh power of their distance, and the shares are then adjusted to meet Born and Huang's conditions of rotational invariance and zero stress. That leaves the modes at the superlattice's own wavevectors as they were calculated.", "The zone's boundary is listed only where a wave doubles the cell. The softest mode there has 58% of its kinetic energy on Cu and 42% on Se, and moves the atoms mostly along a. Cu moves furthest.", "The dispersion's lines are in the reciprocal axes of the conventional cell, and run from Γ up to the wave that doubles the primitive cell. A point with * is interpolated, which is least sure for the lowest branches, and can make a real mode imaginary, or an imaginary one real. At ζ = 0 the longitudinal modes have their shift for that direction."]}, "run_times": {"this_property": ["r²SCAN single point, 15 runs (8 atoms, 128 k-points): 18 to 34 s each on 4 vCPUs (AMD EPYC), summing to 7.4 min.", "r²SCAN single point, 48 runs (16 atoms, 64 k-points): 15 to 27 s each on 16 vCPUs, summing to 15 min.", "r²SCAN DFPT permittivity and Born charges with their ground state (8 atoms, 128 k-points, 432-point k-mesh for the density and further k-points of its own for the field's response): 59 s on 16 vCPUs (AMD EPYC).", "phonopy, phonon spectrum and thermal properties from given force constants (8 atoms): 2 s on 4 vCPUs (AMD EPYC).", "phonopy, phonon spectrum and thermal properties from given force constants (8 atoms): 12 s on 1 vCPU (Intel Xeon).", "phonopy, phonon density of states from given force constants (8 atoms): 5 s on 1 vCPU (Intel Xeon).", "phonopy, phonon dispersion from given force constants (8 atoms): 1 s on 1 vCPU (Intel Xeon).", "Together these used 4.9 vCPU-hours."]}}